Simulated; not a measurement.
{"formula": "LaHfCu10", "space_group": "Pmmm", "property": "orbital make-up of the electronic states", "method": {"name": "r²SCAN, with Löwdin's projections of the states", "program": "our DFT code", "known_error": "In our tests on 61 crystals, our DFT code and VASP agreed within 0.05 eV on a centre and 1 point on a share nine times in ten, but another choice of orbitals often changes a share by 10 to 60% of itself, and typically moves a centre by 0.1 eV, or by 0.3 for an early metal's d and 0.7 for a metal's p."}, "notes": ["Our DFT code projects the states on free atoms' orbitals, made orthogonal by Löwdin's method, and our own script averages over energy, so counts and shares are approximate.", "A shell's centre is the mean energy of the middle 80% of its filled states, over all its element's atoms, and its marks are the means around their 10% and 90% points. Its count includes its share of the bonds, so a formally empty shell has one too.", "Energies are from the Fermi level, and states are counted down to −12 eV, or −17 for La 5d and Hf 5d. A shell may have gaps between its marks, so its centre is a mean and needn't be a level. Weight in a distant band can pull a mark far out, and the centre too.", "Densities of states are of both spins, and are converged to about 5%, except beside narrow peaks and in dips. Those at the Fermi level are averaged over about 0.1 eV, so beside a steep edge they take in its tail.", "The rest of the states lies in shells that aren't named, such as most elements' outer s, or in no orbital, as between the atoms. Most metals' empty p shells aren't projected on, so their neighbours' counts and shares take in part of that weight.", "The d shell of La is wide enough to take in part of the neighbours' states, so its weight in the filled states and at the Fermi level can be too high.", "The f shell of La is empty in the free atom, so its count is mixed in from other states, and its weight in the filled states and at the Fermi level depends much on the projection.", "These states are calculated without spin–orbit coupling, which would split Hf 5d."], "structure": {"cell": {"a": 4.054, "b": 4.963, "c": 8.628}, "sites": [["La", "1a", 0, 0, 0], ["Hf", "1g", 0, 0.5, 0.5], ["Cu", "1d", 0.5, 0, 0.5], ["Cu", "1f", 0.5, 0.5, 0], ["Cu", "2q", 0, 0, 0.3448], ["Cu", "2r", 0, 0.5, 0.183], ["Cu", "4v", 0.5, 0.2577, 0.2641]], "relaxed_in": "r²SCAN", "starting_structure": "a calculated one from the Alexandria database"}, "values": {"filled_shells": {"La 5d": {"electrons_per_atom": 2.6, "centre_eV": -2.81, "lower_mark_eV": -5.7, "upper_mark_eV": -0.3}, "La 4f": {"electrons_per_atom": 0.2, "centre_eV": -2.43, "lower_mark_eV": -4.5, "upper_mark_eV": -0.2}, "Hf 5d": {"electrons_per_atom": 3.1, "centre_eV": -2.65, "lower_mark_eV": -5.6, "upper_mark_eV": -0.2}, "Cu 3d": {"electrons_per_atom": 9.7, "centre_eV": -3.28, "lower_mark_eV": -4.6, "upper_mark_eV": -2.1}}, "states_at_the_fermi_level_per_eV_per_atom": 0.6, "mean_states_per_eV_per_atom_in_ranges_from_the_fermi_level": {"−1.5 to 0 eV": 0.42, "−0.3 to 0 eV": 0.55, "0 to 0.3 eV": 0.68, "0 to 1.5 eV": 0.51}, "shares_at_the_fermi_level_percent": {"Hf 5d": 24, "Cu 3d": 22, "La 5d": 17, "La 4f": 1, "the rest": 35}, "states_at_the_fermi_level_per_eV_per_atom_of_its_element": {"La 5d": 1.21, "La 4f": 0.11, "Hf 5d": 1.77, "Cu 3d": 0.16}}, "ground_state": {"method": "r²SCAN", "program": "our DFT code", "energy_above_hull_meV_per_atom": 54, "magnetic_order": "none"}, "repeats": [{"of": "the analysis of the shells", "report": ["Our own script projected VASP's r²SCAN states of our DFT code's structure on free atoms' orbitals, made orthogonal by Löwdin's method, so counts and shares are approximate.", "Filled states per atom, of the shells that this analysis covers, with their centre, and in brackets their mean energies around the 10% and the 90% mark: La 5d, 2.6 electrons at −2.81 eV (−5.68 to −0.27); La 4f, 0.2 electrons at −2.49 eV (−4.53 to −0.26); Hf 5d, 3.1 electrons at −2.64 eV (−5.58 to −0.20); Cu 3d, 9.7 electrons at −3.28 eV (−4.56 to −2.12).", "Energies are from the Fermi level, and states are counted down to −12 eV, or −17 for La 5d and Hf 5d. A shell may have gaps between its marks, and a little weight in a distant band can pull either one far out. The d shell of La is wide enough to take in part of its neighbours' states, so its count can be too high. The f shell of La is empty in the free atom, so what is counted in it is mixed in from other states, and depends much on the projection."]}, {"of": "the analysis of the Fermi level", "report": ["Our own script projected VASP's r²SCAN states of our DFT code's structure on free atoms' orbitals, made orthogonal by Löwdin's method, so counts and shares are approximate.", "States at the Fermi level, per eV and per atom of each element: La 5d 1.258, La 4f 0.108, Hf 5d 1.839 and Cu 3d 0.161. So the states there are 17% La 5d, 1% La 4f, 25% Hf 5d, 22% Cu 3d and 35% in other orbitals. The d shell of La is wide enough to take in part of its neighbours' states, so its share can be too high.", "All the states, of both spins, per eV and atom: 0.617 at the Fermi level. Below it they average 0.551 over 0.3 eV and 0.417 over 1.5 eV, and above it 0.687 and 0.508.", "Within 1.5 eV of the Fermi level, and averaged over about 0.1 eV, that density is highest (0.72) at +0.25 eV. It is lowest (0.30) at −1.10 eV."]}], "notes_on_the_results": {"notes": ["Within 1.5 eV of the Fermi level the density of states, per eV and atom and averaged over about 0.1 eV, is highest (0.71) at +0.25 eV. Within 1.5 eV of the Fermi level it is lowest (0.30) at −1.10 eV."]}, "run_times": {"this_property": ["Our DFT code, r²SCAN single point with density of states (12 atoms, 252 k-points, 1,664-point k-mesh for the density of states): 55 s on 16 vCPUs (Intel Xeon)."]}}